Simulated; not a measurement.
{"formula": "HfO2", "space_group": "Pca2_1", "property": "Seebeck coefficient against doping and temperature", "of": {"carriers": "electrons"}, "method": {"name": "Boltzmann equation at a constant relaxation time, on HSE06's bands with spin–orbit coupling, as our own script fitted them to its levels and r²SCAN's", "program": "The DFT code and BoltzTraP2 26.3.1", "known_error": "In our only tests with gaps over 1 eV in r²SCAN, on three oxides and TiCoSb, whose gaps reach 2.2 eV, it fell short of all 14 measured coefficients, typically by a third."}, "notes": ["BoltzTraP2 interpolated the bands from 331 k-points that symmetry leaves distinct, and misses further points near the edges by about 3 meV.", "Each mass is that of one parabolic band with as many electrons and the same conductivity or Seebeck coefficient.", "The values without an axis are for grains of all orientations side by side.", "While one sign of carrier conducts, the coefficient depends on how the relaxation time changes with energy, and not on its length. The second set of values has scattering in proportion to the density of states, which in doped crystals missed measurements by more, nearly always falling short, and sometimes had the wrong sign.", "Doping only moves the Fermi level in the static crystal's bands, which is crude at 10²¹ per cm³. Phonon drag and polarons are left out, and whether the crystal can be so doped or so heated isn't calculated.", "The remaining notes are on the crystal's structure and ground state.", "The gap in r²SCAN is typically 20 to 30% too narrow, by our tests."], "caution": "Some of these results are doubtful; see the notes after them.", "values": {"net_doping_per_cm3": [1e+18, 1e+19, 1e+20, 1e+21], "seebeck_coefficient_microvolt_per_K": {"300 K": [-679, -481, -287, -118], "600 K": [-774, -575, -378, -191], "900 K": [-824, -625, -428, -234]}, "seebeck_coefficient_with_scattering_by_density_of_states_microvolt_per_K": {"300 K": [-614, -416, -223, -72], "600 K": [-713, -515, -319, -141], "900 K": [-773, -575, -378, -190]}, "seebeck_coefficient_by_axis_microvolt_per_K": {"a": {"300 K": [-646, -447, -252, -83], "600 K": [-735, -537, -340, -158], "900 K": [-794, -596, -399, -210]}, "b": {"300 K": [-708, -510, -315, -138], "600 K": [-800, -602, -404, -212], "900 K": [-845, -647, -449, -253]}, "c": {"300 K": [-680, -482, -288, -117], "600 K": [-771, -573, -375, -187], "900 K": [-818, -619, -421, -227]}}, "conductivity_over_relaxation_time_1e18_per_ohm_m_s": {"300 K": [0.014, 0.14, 1.4, 13], "600 K": [0.012, 0.12, 1.2, 12], "900 K": [0.011, 0.11, 1.1, 10]}, "conductivity_over_relaxation_time_by_axis_1e18_per_ohm_m_s": {"a": {"300 K": [0.01, 0.1, 0.97, 6.7], "600 K": [0.0064, 0.064, 0.63, 5.2], "900 K": [0.0049, 0.049, 0.48, 4.3]}, "b": {"300 K": [0.011, 0.11, 1.1, 12], "600 K": [0.011, 0.11, 1.1, 12], "900 K": [0.011, 0.11, 1.1, 11]}, "c": {"300 K": [0.022, 0.22, 2.2, 20], "600 K": [0.019, 0.19, 1.9, 18], "900 K": [0.017, 0.17, 1.6, 16]}}, "fermi_level_above_the_conduction_band_bottom_eV": {"300 K": [-0.14, -0.08, -0.02, 0.07], "600 K": [-0.34, -0.22, -0.1, 0.04], "900 K": [-0.56, -0.38, -0.2, -0.01]}, "conductivity_mass_in_electron_masses": {"300 K": [2.0, 2.0, 2.0, 2.2], "600 K": [2.3, 2.3, 2.3, 2.4], "900 K": [2.6, 2.6, 2.6, 2.7]}, "seebeck_mass_in_electron_masses": {"300 K": [4.2, 4.2, 4.2, 4.4], "600 K": [4.4, 4.4, 4.4, 4.4], "900 K": [4.3, 4.3, 4.3, 4.3]}, "highest_power_factor_over_relaxation_time_1e10_W_per_m_K2_s": {"300 K": 18, "600 K": 42, "900 K": 57}, "doping_at_that_power_factor_per_cm3": {"300 K": 7e+20, "600 K": 1e+21, "900 K": 1e+21}, "seebeck_coefficient_at_that_power_factor_microvolt_per_K": {"300 K": -142, "600 K": -191, "900 K": -234}, "gap_of_these_bands_eV": 6.04}, "structure": {"cell": {"a": 5.247, "b": 5.03, "c": 5.059}, "sites": [["Hf", "4a", 0.0325, 0.233, 0], ["O", "4a", 0.133, 0.43, 0.3604], ["O", "4a", 0.2321, 0.9612, 0.7499]], "relaxed_in": "r²SCAN", "starting_structure": "a calculated one from the Materials Project"}, "ground_state": {"method": "r²SCAN", "program": "dft", "energy_above_hull_meV_per_atom": 20, "magnetic_order": "none"}, "notes_on_the_results": {"notes": ["The bands are r²SCAN's, corrected by a fit to HSE06's own levels at 42 k-points. Near the edges the fit misses a point that is left out of it by about 4 meV, on average.", "The bands have a gap of 6.05 eV, against a gap of 4.89 eV in r²SCAN with spin–orbit coupling.", "Within 0.3 eV of their bottom, the conduction bands have minima at a point near k = (0.26, 0.44, 0.36) (4 valleys, with one spin), at a point near k = (0.31, 0.5, 0.32) (4 valleys, with one spin, 0.05 eV higher), at a point near k = (0.5, 0.5, 0.32) (2 valleys, with one spin, 0.14 eV higher), at the zone-boundary point k = (0, 0.5, 0.5) (one valley, with one spin, 0.15 eV higher) and further off at other points. Here k is in the reciprocal axes of the conventional cell. Valleys with a barrier of under 15 meV between them count as one. Where the coupling parts the spins, a valley that is named for a point may lie beside it.", "The highest power factor is sought among the dopings of 10¹⁷ to 10²¹ per cm³ that give the coefficient the carriers' own sign, and leave the Fermi level within 0.5 eV of the gap. At 600 and 900 K it is still rising at one of those limits.", "The remaining notes are on the crystal's structure and ground state.", "The crystal lies 20 meV per atom above another structure of this formula, a measured one (COD 1528988) in space group P2_1/c."]}, "run_times": {"this_property": ["r²SCAN+SOC single point with band energies, 7 runs (12 atoms, 96 k-points): from 22 s (bands at 12 k-points) to 72 s (bands at 63 k-points) on 16 vCPUs (AMD EPYC), summing to 5.3 min.", "Gaussian-process model of a hybrid's correction to the bands, 3 runs: 3 to 4 s each on 4 vCPUs, summing to 10 s.", "HSE06+SOC single point with band energies, 3 runs (12 atoms, 36 k-points, light settings): from 6.0 min (bands at 12 k-points) to 7.8 min (bands at 9 k-points) on 16 vCPUs, summing to 21 min.", "BoltzTraP2, band interpolation and Boltzmann transport (12 atoms, 26 bands, 331 irreducible k-points): 11 s on 4 vCPUs (Intel Xeon).", "BoltzTraP2, band interpolation and search for valleys (12 atoms, 26 bands, 331 irreducible k-points): 5 s on 4 vCPUs (Intel Xeon).", "Together these used 7.1 vCPU-hours."]}}